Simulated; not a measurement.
{"reaction": "[Ga(NEtMe)3]2 → 2 Ga(NEtMe)3", "what": "Splitting the dimer of tris(ethylmethylamido)gallium, in the gas", "ligands": {"NEtMe": "ethylmethylamido"}, "about": "Each species is calculated as one uncharged molecule in vacuum, in its lowest form found, whatever its form in a real solid, liquid or vapour. Molecules are chosen to fill series, and some have never been made.", "series": ["Splitting the dimer of M(NEtMe)3, in the gas", "Splitting the dimer of GaZ3, in the gas"], "method": {"program": "The DFT code, in Gaussian basis sets, with all electrons and scalar relativity (X2C).", "structures": "Shapes, conformers and spins were searched with the learned potential OrbMol-v2. The lowest few of each spin were then relaxed in PBE0-D3(BJ), which also gave the harmonic vibrations. That used x2c-TZVPPall on C and H, and the energies' basis on other atoms.", "energies": "Single points on those structures, each with a search for lower electronic states, in x2c-TZVPPall (quadruple zeta from K on) with added diffuse functions, and with no counterpoise correction. Open shells are unrestricted, and so is a singlet where that lowers it. Each species has the spin that is lowest in ωB97M-V, which is the main method. ωB97M(2) is a double hybrid.", "thermal_terms": "An ideal gas at 1 bar, of rigid rotors with PBE0-D3(BJ)'s unscaled harmonic vibrations. The entropy of modes under about 100 cm⁻¹ is damped by Grimme's formula. Only one conformer counts, so entropies and free energies of floppy molecules are rough. All the methods share these terms, and the spin–orbit shift.", "charges_and_bond_orders": "Intrinsic charges and spin populations come from the DFT code's own form of intrinsic atomic orbitals, and bond orders are Wiberg–Mayer indices in similar orbitals.", "spin_orbit_coupling": "Only degenerate radicals' first-order lowering is counted, from their PBE0 orbitals, or for a free atom from the DFT code's built-in PBE atom."}, "check_against_measurements": "This reaction counts as unchecked, as the check had too few cases like it. On 20 measured enthalpies of splitting dimers (halides of Li, Na, K, Al, Ga, In, Sn and Fe, and Al2Me6), ωB97M-V is off by a mean of 5 kJ/mol (3.1%), and passes the marks that were set beforehand.", "check_of_the_search": "Of 139 random reactions that were searched again, with 2.5 times the effort and other random starts, 0 of 263 species and 2 of 32 saddles came out over 4 kJ/mol lower. The largest fall in a barrier was 41 kJ/mol (13%). The reaction enthalpies moved by a mean of 0.1 kJ/mol (0.04%). That leaves out 1 whose repeat hadn't ended.", "products_less_reactants": {"enthalpy_at_298_K_kJ_per_mol": {"ωB97M-V": 176.7, "PBE0-D3(BJ)": 164.4, "r²SCAN-D4": 163.8, "ωB97M(2)": 172.7}, "agreement": "The 4 values agree on its sign. They span 13 kJ/mol, or 7% of ωB97M-V's.", "its_parts_kJ_per_mol": {"ωB97M-V electronic energy": 184.6, "spin–orbit shift": 0.0, "PBE0-D3(BJ) zero-point energy": -10.4, "heating to 298 K": 2.6}, "PBE0-D3(BJ)_entropy_at_298_K_J_per_mol_K": 253, "ωB97M-V_Gibbs_energy_at_1_bar_kJ_per_mol": {"298 K": 101, "500 K": 51, "700 K": 2}, "D3(BJ)_dispersion's_part_of_PBE0's_value_kJ_per_mol": 72.3}, "ceilings_on_the_rate": {"method": "A rough ceiling, as no path was searched: the equilibrium constant, times the rate at which the two products would rejoin if every collision of hard spheres 5 Å across did so, and at most kT/h. A barrier to rejoining, a change of spin or the need to line up makes the real rate lower, perhaps by powers of ten. It's the forward rate alone, in the high-pressure limit, so a small molecule at a reactor's pressure can be far slower, and a surface far faster. The rates aren't checked against measurements, and an error of 10 kJ/mol changes one 8-fold at 300 °C. The methods share their entropies, whose error can be tenfold too, and isn't in the spread.", "200 °C": {"log10_of_the_rate_per_s": {"ωB97M-V": 2.9, "PBE0-D3(BJ)": 4.3, "r²SCAN-D4": 4.4, "ωB97M(2)": 3.4}, "spread_across_methods_in_powers_of_ten": 1.4, "in_ωB97M-V": {"set_by": "the products' parting", "ΔH_kJ_per_mol": 174, "log10_of_the_prefactor_of_exp(−ΔH/RT)_per_s": 22.2}}, "300 °C": {"log10_of_the_rate_per_s": {"ωB97M-V": 6.2, "PBE0-D3(BJ)": 7.4, "r²SCAN-D4": 7.4, "ωB97M(2)": 6.6}, "spread_across_methods_in_powers_of_ten": 1.2, "in_ωB97M-V": {"set_by": "the products' parting", "ΔH_kJ_per_mol": 173, "log10_of_the_prefactor_of_exp(−ΔH/RT)_per_s": 22.0}}, "400 °C": {"log10_of_the_rate_per_s": {"ωB97M-V": 8.5, "PBE0-D3(BJ)": 9.5, "r²SCAN-D4": 9.5, "ωB97M(2)": 8.8}, "spread_across_methods_in_powers_of_ten": 1.0, "in_ωB97M-V": {"set_by": "the products' parting", "ΔH_kJ_per_mol": 171, "log10_of_the_prefactor_of_exp(−ΔH/RT)_per_s": 21.8}}}, "species": [{"species": "[Ga(NEtMe)3]2", "name": "tris(ethylmethylamido)gallium dimer", "formula": "C18H48Ga2N6", "spin": "singlet", "starts_relaxed": {"by the learned potential": 128, "by DFT, until clearly higher": 3}, "in_PBE0-D3(BJ)": {"bonds_to_the_centre": [{"ligand": "NEtMe", "count": 1, "binds": "bridging", "distances_Å": {"Ga–N": [2.013, 2.045]}, "sum_of_those_bonds'_orders": 1.07, "ligand's_intrinsic_charge_e": -0.18}, {"ligand": "NEtMe", "count": 3, "distances_Å": {"Ga–N": 1.86}, "bond_order": 0.83, "relaxed_force_constant_N_per_m": 287, "ligand's_intrinsic_charge_e": -0.35}, {"ligand": "NEtMe", "count": 1, "binds": "bridging", "distances_Å": {"Ga–N": [2.02, 2.021]}, "sum_of_those_bonds'_orders": 1.08, "ligand's_intrinsic_charge_e": -0.17}, {"ligand": "NEtMe", "count": 1, "distances_Å": {"Ga–N": 1.85}, "bond_order": 0.83, "relaxed_force_constant_N_per_m": 299, "ligand's_intrinsic_charge_e": -0.36}], "angles_degrees": {"N–Ga–N": [87, 107, 114, 115, 117]}, "distance_between_the_centres_Å": 2.888, "bond_order_between_the_centres": 0.05, "centre's_charge_e": {"intrinsic": 0.88, "Bader": 1.71}, "dipole_moment_D": 0.36, "highest_filled_level_eV": -5.48, "orbital_gap_eV": 5.2, "zero_point_energy_kJ_per_mol": 1749.7, "entropy_at_298_K_J_per_mol_K": 925, "strongest_harmonic_infrared_bands_[cm⁻¹,km/mol]": [[1027, 156], [1236, 159], [2956, 267], [3008, 157], [3126, 180]], "atoms_Å": "Ga 0.000 0.000 0.000; C 2.865 -2.992 1.263; C 1.693 -2.031 1.318; N 1.800 -0.883 0.402; C 2.795 0.069 0.903; H 3.811 -2.516 1.527; H 2.962 -3.425 0.265; H 2.707 -3.810 1.969; H 0.773 -2.565 1.079; H 1.578 -1.651 2.341; H 3.724 -0.431 1.186; H 2.414 0.603 1.778; H 3.051 0.793 0.130; C -3.742 -0.958 -0.066; C -2.426 -1.719 -0.195; N -1.323 -1.182 0.559; C -1.491 -1.331 1.983; H -4.518 -1.423 -0.679; H -4.102 -0.947 0.964; H -3.629 0.079 -0.388; H -2.156 -1.769 -1.251; H -2.599 -2.763 0.113; H -2.391 -0.837 2.378; H -1.558 -2.392 2.269; H -0.645 -0.902 2.523; C -2.281 2.966 0.219; C -1.473 2.110 1.189; N -0.172 1.705 0.707; C 0.752 2.800 0.608; H -1.769 3.899 -0.023; H -2.454 2.428 -0.716; H -3.252 3.225 0.648; H -1.355 2.664 2.134; H -2.053 1.217 1.427; H 0.844 3.323 1.572; H 1.749 2.458 0.337; H 0.466 3.558 -0.137; Ga 2.031 -1.357 -1.541; C -1.689 0.269 -3.073; C -0.436 -0.573 -2.934; N 0.529 -0.070 -1.950; C 1.024 1.252 -2.355; H -1.473 1.261 -3.471; H -2.190 0.395 -2.111; H -2.391 -0.215 -3.754; H -0.695 -1.596 -2.661; H 0.065 -0.643 -3.908; H 0.286 2.036 -2.173; H 1.277 1.253 -3.420; H 1.932 1.501 -1.808; C -0.451 -4.512 -2.427; C 0.427 -3.784 -1.417; N 1.545 -3.084 -1.997; C 2.548 -3.951 -2.558; H -1.299 -4.984 -1.925; H -0.837 -3.819 -3.178; H 0.100 -5.295 -2.950; H 0.775 -4.521 -0.670; H -0.192 -3.072 -0.863; H 2.900 -4.708 -1.836; H 2.191 -4.497 -3.440; H 3.418 -3.371 -2.872; C 5.869 0.098 -1.494; C 4.886 -1.059 -1.605; N 3.629 -0.699 -2.219; C 3.733 -0.504 -3.643; H 6.124 0.500 -2.476; H 5.442 0.909 -0.900; H 6.799 -0.225 -1.020; H 5.372 -1.881 -2.159; H 4.696 -1.454 -0.602; H 4.215 -1.356 -4.153; H 2.744 -0.386 -4.092; H 4.309 0.393 -3.906"}}, {"species": "Ga(NEtMe)3", "name": "tris(ethylmethylamido)gallium", "formula": "C9H24GaN3", "spin": "singlet", "starts_relaxed": {"by the learned potential": 60, "by DFT, until clearly higher": 2}, "in_PBE0-D3(BJ)": {"bonds_to_the_centre": [{"ligand": "NEtMe", "count": 2, "distances_Å": {"Ga–N": 1.817}, "bond_order": 0.93, "relaxed_force_constant_N_per_m": 356, "ligand's_intrinsic_charge_e": -0.3}, {"ligand": "NEtMe", "count": 1, "distances_Å": {"Ga–N": 1.83}, "bond_order": 0.9, "relaxed_force_constant_N_per_m": 321, "ligand's_intrinsic_charge_e": -0.31}], "angles_degrees": {"N–Ga–N": [117, 121, 123]}, "centre's_charge_e": {"intrinsic": 0.92, "Bader": 1.67}, "dipole_moment_D": 0.27, "highest_filled_level_eV": -5.69, "orbital_gap_eV": 5.46, "zero_point_energy_kJ_per_mol": 869.7, "entropy_at_298_K_J_per_mol_K": 589, "strongest_harmonic_infrared_bands_[cm⁻¹,km/mol]": [[1033, 135], [1240, 111], [1258, 106], [2959, 296], [2967, 213]], "atoms_Å": "Ga 0.000 0.000 0.000; C -0.240 -2.823 -2.741; C -0.984 -2.213 -1.561; N -0.820 -0.787 -1.418; C -1.457 -0.004 -2.445; H -0.394 -3.903 -2.775; H 0.833 -2.631 -2.663; H -0.585 -2.411 -3.691; H -0.653 -2.699 -0.640; H -2.056 -2.451 -1.660; H -1.366 1.062 -2.227; H -2.530 -0.236 -2.527; H -1.015 -0.165 -3.436; C 1.571 -3.377 1.260; C 1.914 -2.087 0.527; N 1.206 -0.921 0.999; C 1.602 -0.466 2.307; H 0.505 -3.598 1.177; H 2.130 -4.217 0.841; H 1.817 -3.315 2.321; H 2.999 -1.914 0.606; H 1.708 -2.217 -0.538; H 1.397 -1.206 3.091; H 1.058 0.441 2.572; H 2.678 -0.239 2.348; C -2.757 1.543 0.519; C -1.551 2.435 0.304; N -0.301 1.740 0.481; C 0.818 2.622 0.691; H -2.768 0.707 -0.183; H -3.683 2.104 0.379; H -2.753 1.135 1.532; H -1.621 2.918 -0.687; H -1.590 3.258 1.032; H 0.667 3.250 1.580; H 0.991 3.302 -0.158; H 1.738 2.053 0.842"}}], "notes_on_the_results": {"remarks": ["The dimer is bridged by 2 NEtMe."]}, "run_times": ["search over shapes, conformers and spins, with the learned potential OrbMol-v2, 2 runs (37 to 74 atoms): 714 to 5,662 s each on 4 vCPUs (AMD EPYC).", "PBE0-D3(BJ) relaxations and vibrations, in the DFT code (74 atoms): 155 s on one H200.", "single points in four functionals, with PBE0's charges and bond orders, in the DFT code (74 atoms): 57 s on one H200.", "PBE0-D3(BJ) relaxations and vibrations, in the DFT code (37 atoms): 418 s on 16 vCPUs (AMD EPYC).", "single points in four functionals, with PBE0's charges and bond orders, in the DFT code (37 atoms): 272 s on 16 vCPUs (AMD EPYC)."]}